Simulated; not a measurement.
{"formula": "Cu2ZnGeS4", "space_group": "Pmn2_1", "property": "point defect", "of": {"defect": "Cu vacancy"}, "method": {"name": "HSE06 supercell at one k-point, with the atoms held where r²SCAN left them after a search in PBEsol, and corrected for its size", "program": "VASP 6.6.1, with our DFT code for the band gap and the permittivities, and pydefect 0.10.1 for the correction", "known_error": "This sort of defect wasn't checked systematically, but donors' levels deeper than 0.1 eV were 0.3 eV from measured ones on average, and anion vacancies' 0.5 eV."}, "notes": ["Charges from +1 to −1 were calculated, in a supercell of 64 atoms whose images lie 11.6 Å apart. There, at one mean-value k-point, away from Γ, VASP relaxed six defect structures with PBEsol, and then, with r²SCAN, the best at each charge that the defect held. A relaxation stops, often at its first step in the second functional, once it is predicted to gain under 4 meV more in the first or 8 meV in the second, and that gain is counted. One that runs out of steps may have up to 50 meV left. The size correction (after Kumagai and Oba) uses a static permittivity of 9.3 to 10.2 by axis.", "A shallow level's depth isn't the hybrid's own, since the model takes its mass and permittivity from the study in r²SCAN.", "The remaining notes are on the crystal's structure and ground state.", "A real form can lie above another if it is made at high pressure or temperature. DFT can also misrank two forms, as r²SCAN puts rutile above anatase, and hcp Co above bcc.", "r²SCAN puts Cu's and Ag's filled d levels too high, so such a compound's gap is typically 0.6 to 1.1 eV too narrow, and can close."], "caution": "Some of these results are doubtful; see the notes after them.", "structure": {"cell": {"a": 7.414, "b": 6.482, "c": 6.17}, "sites": [["Cu", "4b", 0.2492, 0.17, 0], ["Zn", "2a", 0, 0.3437, 0.4924], ["Ge", "2a", 0, 0.6672, 0.9924], ["S", "2a", 0, 0.341, 0.8723], ["S", "2a", 0, 0.678, 0.3571], ["S", "4b", 0.2441, 0.8379, 0.8686]], "relaxed_in": "r²SCAN", "starting_structure": "a calculated one from the Materials Project"}, "values": {"host_band_gap_eV": 1.77, "stable_charges": [0, -1], "transition_levels": [{"charges": "0/-1", "above_valence_band_eV": 0.09, "below_conduction_band_eV": 1.68, "kind": "shallow acceptor"}]}, "ground_state": {"method": "r²SCAN", "program": "our DFT code", "energy_above_hull_meV_per_atom": 6, "magnetic_order": "none"}, "notes_on_the_results": {"notes": ["VASP then ran HSE06 on two of the defect's structures and on the perfect cell, with the atoms held. Those are the states that were stable in r²SCAN or might become so, and the hybrid hasn't tested any other charge. The valence-band top is the perfect cell's highest level, moved by r²SCAN's step from its k-point to the true top, and the gap of 1.8 eV is HSE06's by our DFT code.", "As the Fermi level rises through the gap, the defect's charge goes from 0 to −1. (0/−1) is shallow: no deeper state of its hole was found, and a hydrogen-like model with a calculated band mass of 0.64 free-electron masses binds it by roughly 0.091 eV. No positive state was found to be stable in the gap.", "Counting from the valence-band top, the study from r²SCAN's energies, in the same gap, has (0/−1) shallow, about 0.091 eV from the valence-band top by a hydrogen-like model.", "At a charge of −1, its 4 nearest S (at first 2.28 to 2.30 Å away) move about 0.05 Å inwards.", "In HSE06 some of the charge is in a band at a charge of 0, so that state is left out.", "These further numbers aren't settled. A state at a charge of 0 isn't counted, since some of the charge is in a band. If it is counted, then by HSE06's own states, at 0 and −1, (0/−1) lies 0.12 eV above the valence-band top. The energy of so spread a hole depends on the cell. At its one k-point, the perfect crystal's highest filled level lies 0.15 eV below the valence-band top, and the hole gains up to 0.11 eV by exchange with itself.", "The remaining notes are on the crystal's structure and ground state.", "The crystal lies 6 meV per atom above another structure of this formula, one from our own calculations in space group I-4."]}, "run_times": {"this_property": ["Our DFT code, r²SCAN single point (16 atoms, 36 k-points): 16 s on 4 vCPUs (AMD EPYC).", "Our DFT code, HSE06 single point with band energies (16 atoms, 54 k-points, bands at 1 k-point): 2.0 min on 16 vCPUs (AMD EPYC).", "Our DFT code, r²SCAN single point with band energies (16 atoms, 64 k-points, bands at 4 k-points): 22 s on 4 vCPUs (AMD EPYC).", "Our DFT code, r²SCAN DFPT Γ-point phonons, permittivity and Born charges with their ground state (16 atoms, 96 k-points, 294-point k-mesh for the density and further k-points of its own for the field's response): 3.4 min on 16 vCPUs (AMD EPYC).", "pydefect, finite-size charge corrections, 6 runs: 2 to 3 s each on 4 vCPUs, summing to 16 s.", "Its runs, timed or not, include those on the perfect crystal, and the semilocal search for the defect's structures."]}}